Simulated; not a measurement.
{"formula": "YCr2Si2C", "space_group": "P4/mmm", "property": "orbital make-up of the electronic states", "method": {"name": "r²SCAN, with Löwdin's projections of the states", "program": "our DFT code", "known_error": "In our tests on 61 crystals, our DFT code and VASP agreed within 0.05 eV on a centre and 1 point on a share nine times in ten, but another choice of orbitals often changes a share by 10 to 60% of itself, and typically moves a centre by 0.1 eV, or by 0.3 for an early metal's d and 0.7 for a metal's p."}, "notes": ["Our DFT code projects the states on free atoms' orbitals, made orthogonal by Löwdin's method, and our own script averages over energy, so counts and shares are approximate.", "A shell's centre is the mean energy of the middle 80% of its filled states, over all its element's atoms, and its marks are the means around their 10% and 90% points. Its count includes its share of the bonds, so a formally empty shell has one too.", "Energies are from the Fermi level, and states are counted down to −17 eV. A shell may have gaps between its marks, so its centre is a mean and needn't be a level. Weight in a distant band can pull a mark far out, and the centre too.", "Densities of states are of both spins, and are converged to about 5%, except beside narrow peaks and in dips. Those at the Fermi level are averaged over about 0.1 eV, so beside a steep edge they take in its tail.", "The rest of the states lies in shells that aren't named, such as most elements' outer s, or in no orbital, as between the atoms. Most metals' empty p shells aren't projected on, so their neighbours' counts and shares take in part of that weight.", "The d shell of Y is wide enough to take in part of the neighbours' states, so its weight in the filled states and at the Fermi level can be too high.", "The remaining notes are on the crystal's structure and ground state.", "r²SCAN puts the magnetic metals Cr, Fe and Co too low in energy beside many of their compounds, so one that has been made can seem unstable, most of all where that element is among its competing phases.", "r²SCAN can give a metal moments that are too large, or that the real one lacks, and can choose the wrong order."], "structure": {"cell": {"a": 3.949, "c": 5.343}, "sites": [["Y", "1a", 0, 0, 0], ["Cr", "2e", 0, 0.5, 0.5], ["Si", "2h", 0.5, 0.5, 0.2229], ["C", "1b", 0, 0, 0.5]], "relaxed_in": "r²SCAN", "starting_structure": "a calculated one from the Materials Project"}, "values": {"filled_shells": {"Y 4d": {"electrons_per_atom": 2.2, "centre_eV": -3.46, "lower_mark_eV": null, "upper_mark_eV": -0.6}, "Cr 3d": {"electrons_per_atom": 5.2, "centre_eV": -2.64, "lower_mark_eV": -6.1, "upper_mark_eV": -0.6}, "Si 3p": {"electrons_per_atom": 2.9, "centre_eV": -3.76, "lower_mark_eV": -7.4, "upper_mark_eV": -1.6}, "C 2p": {"electrons_per_atom": 3.2, "centre_eV": -4.43, "lower_mark_eV": -6.2, "upper_mark_eV": -2.5}}, "states_at_the_fermi_level_per_eV_per_atom": 0.43, "mean_states_per_eV_per_atom_in_ranges_from_the_fermi_level": {"−1.5 to 0 eV": 0.48, "−0.3 to 0 eV": 0.35, "0 to 0.3 eV": 0.45, "0 to 1.5 eV": 0.59}, "shares_at_the_fermi_level_percent": {"Cr 3d": 56, "Y 4d": 21, "Si 3p": 11, "C 2p": 6, "the rest": 6}, "states_at_the_fermi_level_per_eV_per_atom_of_its_element": {"Y 4d": 0.54, "Cr 3d": 0.72, "Si 3p": 0.14, "C 2p": 0.15}}, "ground_state": {"method": "r²SCAN", "program": "our DFT code", "energy_above_hull_meV_per_atom": 21, "magnetic_order": "antiferromagnetic"}, "notes_on_the_results": {"notes": ["Part of Y 4d lies far down, among the s bands, which pull its lower mark down to −9.1 eV, so that isn't given as a value.", "Within 1.5 eV of the Fermi level the density of states, per eV and atom and averaged over about 0.1 eV, is highest (0.88) at +1.15 eV. Within 1.5 eV of the Fermi level it is lowest (0.32) at −0.20 eV."]}, "run_times": {"this_property": ["Our DFT code, r²SCAN single point with density of states (12 atoms, 324 k-points, 1,734-point k-mesh for the density of states, spin-polarised): 19 s on 16 vCPUs (AMD EPYC)."]}}